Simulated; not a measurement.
{"formula": "RbAcSeS", "space_group": "R3m", "property": "orbital make-up of the electronic states", "method": {"name": "r²SCAN+rVV10, with Löwdin's projections of the states", "program": "our DFT code", "known_error": "In our tests on 61 crystals, our DFT code and VASP agreed within 0.05 eV on a centre and 1 point on a share nine times in ten, but another choice of orbitals often changes a share by 10 to 60% of itself, and typically moves a centre by 0.1 eV, or by 0.3 for an early metal's d and 0.7 for a metal's p."}, "notes": ["Our DFT code projects the states on free atoms' orbitals, made orthogonal by Löwdin's method, and our own script averages over energy, so counts and shares are approximate.", "A shell's centre is the mean energy of the middle 80% of its filled states, over all its element's atoms, and its marks are the means around their 10% and 90% points. Its count includes its share of the bonds, so a formally empty shell has one too.", "Energies are from the valence-band top, and states are counted down to −12 eV, or −17 for Rb 4p, Ac 6d, Se 4p and S 3p. A shell may have gaps between its marks, so its centre is a mean and needn't be a level. Weight in a distant band can pull a mark far out, and the centre too.", "The shares of the highest filled and the lowest empty state are means over any states that are degenerate with them. Those within 0.3 eV can differ, since a flatter band nearby can outweigh that state.", "The rest of the states lies in shells that aren't named, such as most elements' outer s, or in no orbital, as between the atoms. Most metals' empty p shells aren't projected on, so their neighbours' counts and shares take in part of that weight.", "The d shell of Ac is wide enough to take in part of the neighbours' states, so its weight in the filled states can be too high.", "The f shell of Ac is empty in the free atom, so its count is mixed in from other states, and its weight in the filled states depends much on the projection.", "These states are calculated without spin–orbit coupling, which would split Rb 4p and Se 4p.", "The remaining notes are on the crystal's structure and ground state.", "The gap in r²SCAN+rVV10 is typically 20 to 30% too narrow, by our tests.", "With spin–orbit coupling a gap in r²SCAN+rVV10 is usually too narrow, so it needn't be nearer the real one than the gap without."], "values": {"filled_shells": {"Rb 4p": {"electrons_per_atom": 6.0, "centre_eV": -10.1, "lower_mark_eV": -10.6, "upper_mark_eV": -9.9}, "Ac 6d": {"electrons_per_atom": 1.8, "centre_eV": null, "lower_mark_eV": null, "upper_mark_eV": -0.6}, "Ac 5f": {"electrons_per_atom": 0.5, "centre_eV": -1.73, "lower_mark_eV": -10.3, "upper_mark_eV": -0.1}, "Se 4p": {"electrons_per_atom": 4.8, "centre_eV": -0.71, "lower_mark_eV": -1.7, "upper_mark_eV": -0.2}, "S 3p": {"electrons_per_atom": 4.8, "centre_eV": -0.98, "lower_mark_eV": -1.8, "upper_mark_eV": -0.2}}, "shares_within_0.3_eV_of_the_valence_band_top_percent": {"Se 4p": 55, "S 3p": 33, "Ac 5f": 6, "Ac 6d": 3, "the rest": 4}, "shares_within_0.3_eV_of_the_conduction_band_bottom_percent": {"Ac 6d": 74, "S 3p": 6, "Se 4p": 4, "Ac 5f": 2, "the rest": 15}, "shares_of_the_highest_filled_state_percent": {"Se 4p": 60, "S 3p": 28, "Ac 5f": 10, "Ac 6d": 1, "the rest": 2}, "shares_of_the_lowest_empty_state_percent": {"Ac 6d": 75, "S 3p": 5, "Se 4p": 3, "the rest": 16}}, "structure": {"cell": {"a": 4.463, "c": 23.977}, "sites": [["Rb", "3a", 0, 0, 0], ["Ac", "3a", 0, 0, 0.165], ["Se", "3a", 0, 0, 0.5716], ["S", "3a", 0, 0, 0.7668]], "relaxed_in": "r²SCAN+rVV10", "starting_structure": "a calculated one from the Alexandria database"}, "ground_state": {"method": "r²SCAN+rVV10", "program": "our DFT code", "energy_above_hull_meV_per_atom": 40, "magnetic_order": "none"}, "notes_on_the_results": {"notes": ["Part of Ac 6d lies far down, among the s bands, which pull its lower mark down to −11.0 eV, and can pull its centre too, which comes out at −2.64 eV, so neither is given as a value.", "The highest energy at which Rb 4p holds most of the states is −9.61 eV, and the next band begins 7.40 eV above that."]}, "run_times": {"this_property": ["Our DFT code, r²SCAN+rVV10 single point with density of states (4 atoms, 7×7×7 k-mesh, 15×15×15 k-mesh for the density of states): 60 s on 16 vCPUs (Intel Xeon)."]}}